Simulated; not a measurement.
{"material": "Pnma Cr₃C₂(001) on Pm-3m MgPd(100)", "family": "joints between two conductors", "design": {"substrate": "MgPd", "film": "Cr3C2", "fit": 1}, "method": "One abrupt interface between two stoichiometric slabs in vacuum, at 0 K, with the film strained to the substrate. Indices are on the axes of each space group's standard setting. Each crystal was relaxed beforehand in r²SCAN+rVV10 in VASP. The learned potential PET-MAD ranked its faces and endings, and with D3 chose the arrangement, and but for magnetic metals and some other magnets set the film's thinning and inner displacements and each slab's far face, which DFT holds as they are. r²SCAN+rVV10 in our DFT code (PAW, 480 eV, dipole correction) relaxed up to 6 Å on each side of the interface, and the same atoms of each slab alone, for up to three pairs of endings. The values are those of the pair with the highest work of separation less the cost of its two cuts, which is the potential's less what the bare slabs gain in DFT.", "check_against_measurements": {"summary": "The works were compared with published values for 30 pairs. The 6 pairs of solid elements, whose values rest on estimated surface energies, were 0.27 J/m² off (root mean square), but the 24 of a metal on a carbide, nitride or boride, mostly measured as liquid drops and then raised by 28% (the median by which the solid metals' calculated surface energies exceed their liquids' measured surface tensions), were 1.3 J/m² too high on average, and their differences hardly beat predicting none (1.15 against 1.26 J/m²). The work functions of 41 faces, nearly all of elements, were 0.31 eV off, and 0.11 eV too low on average. Works between other compounds, and the distance, are unchecked. About a fifth of the library was added after this comparison: most of its magnets, ordered alloys and semimetals, every crystal of over 24 atoms, and those with Pr, Nd or a noble gas.", "properties": {"work of separation": {"bar": "missed, with an error in a change of 1.18 J/m², against a bar of 0.45 and 1.44 for predicting no change", "least_change_taken_as_resolved": "1.45 J/m²"}, "contact potential": {"bar": "missed, with an error in a change of 0.41 eV, against a bar of 0.30 and 0.82 for predicting no change", "least_change_taken_as_resolved": "0.45 eV"}}}, "warnings": ["Cr₃C₂ is taken to have no magnetic order, and so has no spin here, whether or not r²SCAN would give it a moment.", "Nothing tests how far the two crystals would react in time, or whether this interface could be grown. Other faces, endings or oxygen contents can give very different values."], "substrate": {"formula": "MgPd", "space_group": "Pm-3m", "lattice_lengths_A": [3.142, 3.142, 3.142], "face": "(100)", "cells_in_the_ending": 1, "outer_planes_before_relaxing": "Pd, Mg at 1.6 Å", "on_the_relaxed_bare_face": "each element's outermost atom lies at a depth of 0.0 Å for Pd and 1.4 Å for Mg", "bare_work_function_eV": 4.58}, "film": {"formula": "Cr3C2", "space_group": "Pnma", "lattice_lengths_A": [5.432, 2.79, 11.383], "face": "(001)", "cells_in_the_ending": 1, "outer_planes_before_relaxing": "Cr, CrC at 0.4 Å, CrC at 1.8 Å, Cr at 2.2 Å", "on_the_relaxed_bare_face": "each element's outermost atom lies at a depth of 0.0 Å for Cr and 0.4 Å for C", "note": "The lattice lengths are the unstrained crystal's, and the bare levels the strained film's.", "bare_work_function_eV": 4.7}, "fit": "5 cells of Cr₃C₂(001) on 8 of MgPd(100), with [1-10] along [010], in 79.0 Å² and 164 atoms; the film is strained by +3.5% and +0.7% in the plane and −1.6% along its normal", "values": {"work_of_separation_J_per_m2": 3.47, "shortest_distance_across_A": 2.25, "contact_potential_eV": 0.12}, "standard_errors": {}, "definitions": {"work_of_separation_J_per_m2": "The energy to part the interface into two relaxed slabs, with the film still strained.", "shortest_distance_across_A": "The shortest distance between an atom of the substrate and one of the film.", "contact_potential_eV": "The film's work function less the substrate's, on the bare faces that join."}, "search": ["the learned potential PET-MAD, with D3's dispersion, relaxed 32 placings of 4 pairs of endings, and has a work of separation of 3.36 J/m² for this one", "MgPd ends, before relaxing and in one cell of its face, in Pd, Mg at 1.6 Å", "Cr₃C₂ ends, before relaxing and in one cell of its face, in Cr, CrC at 0.4 Å, CrC at 1.8 Å, Cr at 2.2 Å"], "other_endings": ["in the same DFT with Cr₃C₂ ending in CrC, CrC at 0.9 Å, Cr at 2.3 Å, CrC at 2.7 Å, which ranks 0.94 J/m² behind: contact potential −0.41 eV and work of separation 2.51 J/m², with a bare work function of 4.17 eV for Cr₃C₂ and C–Pd nearest across (its joined cell's furthest atom, of Mg, moved 0.38 Å)", "in the same DFT with MgPd ending in Mg, Pd at 1.6 Å, which ranks 1.29 J/m² behind: contact potential +1.54 eV and work of separation 2.21 J/m², with a bare work function of 3.16 eV for MgPd and C–Mg nearest across (its joined cell's furthest atom, of Mg, moved 0.47 Å)"], "bonding": "shortest distance across 2.25 Å (C–Pd, the film's atom first); contacts within 1.17 times their covalent radii and 0.7 Å of both atoms' shortest: C–Pd 3.8 per nm² at 2.25–2.44 Å, Cr–Pd 25.3 per nm² at 2.42–3.07 Å", "structure": {"cell_A": [[6.284, 0.0, 0.0], [0.0, 12.569, 0.0], [0.0, 0.0, 35.84]], "symbols": "Mg Pd Mg Pd Mg Pd Mg Pd Mg Pd Mg Pd Mg Pd Mg Pd Mg Pd Mg Pd Mg Pd Mg Pd Mg Pd Mg Pd Mg Pd Mg Pd Mg Pd Mg Pd Mg Pd Mg Pd Mg Pd Mg Pd Mg Pd Mg Pd Mg Pd Mg Pd Mg Pd Mg Pd Mg Pd Mg Pd Mg Pd Mg Pd C Cr Cr C Cr Cr C C Cr Cr C Cr Cr C Cr Cr C C Cr Cr C Cr Cr C Cr Cr C C Cr Cr C Cr Cr C Cr Cr C C Cr Cr C Cr Cr C Cr Cr C C Cr Cr C Cr Cr C Cr Cr C C Cr Cr C Cr Cr C Cr Cr C C Cr Cr C Cr Cr C Cr Cr C C Cr Cr C Cr Cr C Cr Cr C C Cr Cr C Cr Cr C Cr Cr C C Cr Cr", "substrate_atoms": 64, "positions_from_the_learned_potential_A": [[6.28, 0.0, 6.77], [1.57, 1.57, 8.23], [0.0, 0.0, 9.84], [1.57, 1.57, 11.4], [0.01, 12.49, 12.99], [1.56, 1.6, 14.41], [0.02, 0.08, 16.05], [1.7, 1.79, 17.46], [6.28, 3.14, 6.77], [1.57, 4.71, 8.23], [0.0, 3.14, 9.84], [1.57, 4.71, 11.4], [0.0, 3.14, 12.89], [1.59, 4.71, 14.38], [6.27, 3.16, 15.96], [1.53, 4.67, 17.36], [6.28, 6.29, 6.77], [1.57, 7.86, 8.23], [0.0, 6.29, 9.84], [1.57, 7.86, 11.4], [0.0, 6.36, 12.95], [1.56, 7.92, 14.63], [6.23, 6.14, 15.89], [1.49, 7.41, 17.52], [6.28, 9.43, 6.77], [1.57, 11.0, 8.23], [0.0, 9.43, 9.84], [1.57, 11.0, 11.4], [6.28, 9.44, 13.03], [1.56, 10.88, 14.71], [6.23, 9.44, 16.57], [1.52, 11.4, 17.79], [3.14, 0.0, 6.77], [4.71, 1.57, 8.23], [3.14, 0.0, 9.84], [4.71, 1.57, 11.4], [3.13, 12.5, 12.98], [4.73, 1.57, 14.41], [3.08, 0.12, 15.96], [4.81, 1.66, 17.47], [3.14, 3.14, 6.77], [4.71, 4.71, 8.23], [3.14, 3.14, 9.84], [4.71, 4.71, 11.4], [3.14, 3.12, 12.88], [4.7, 4.7, 14.36], [3.2, 3.17, 15.9], [4.56, 4.5, 17.69], [3.14, 6.29, 6.77], [4.71, 7.86, 8.23], [3.14, 6.29, 9.84], [4.71, 7.86, 11.4], [3.14, 6.37, 12.97], [4.72, 7.96, 14.67], [3.19, 6.21, 16.0], [4.9, 7.24, 17.72], [3.14, 9.43, 6.77], [4.71, 11.0, 8.23], [3.14, 9.43, 9.84], [4.71, 11.0, 11.4], [3.14, 9.43, 13.03], [4.7, 10.94, 14.64], [3.1, 9.34, 16.61], [4.52, 11.34, 17.51], [2.18, 9.76, 29.07], [0.32, 9.12, 28.89], [2.69, 7.93, 28.57], [5.95, 11.02, 28.43], [1.91, 9.9, 26.99], [5.65, 9.59, 26.85], [2.56, 8.0, 26.58], [0.52, 10.59, 25.5], [3.69, 9.0, 25.25], [1.12, 8.72, 24.9], [3.23, 7.65, 23.71], [0.27, 10.72, 23.5], [2.74, 9.46, 23.0], [0.71, 8.91, 22.76], [3.59, 7.48, 21.49], [1.21, 10.29, 21.2], [3.01, 9.36, 20.99], [6.22, 9.33, 20.03], [1.8, 8.43, 19.71], [5.7, 11.18, 19.64], [3.44, 12.27, 29.07], [1.57, 11.63, 28.89], [3.95, 10.45, 28.57], [0.92, 0.96, 28.43], [3.17, 12.41, 26.99], [0.62, 12.11, 26.85], [3.81, 10.51, 26.58], [1.77, 0.54, 25.5], [4.95, 11.52, 25.25], [2.37, 11.24, 24.9], [4.48, 10.18, 23.74], [1.53, 0.67, 23.49], [3.98, 12.02, 23.01], [1.97, 11.44, 22.76], [4.91, 9.98, 21.63], [2.45, 0.2, 21.16], [4.27, 11.84, 21.03], [1.25, 11.8, 19.93], [3.2, 10.84, 19.71], [0.55, 1.05, 19.53], [4.69, 2.22, 29.07], [2.83, 1.58, 28.89], [5.2, 0.39, 28.57], [2.18, 3.47, 28.43], [4.42, 2.35, 26.99], [1.88, 2.05, 26.85], [5.07, 0.46, 26.58], [3.03, 3.05, 25.5], [6.21, 1.46, 25.25], [3.63, 1.18, 24.9], [5.74, 0.13, 23.73], [2.78, 3.19, 23.47], [5.23, 1.96, 22.99], [3.22, 1.4, 22.74], [6.13, 12.51, 21.62], [3.72, 2.73, 21.11], [5.51, 1.81, 20.97], [2.4, 1.76, 19.99], [4.38, 0.75, 19.72], [1.9, 3.6, 19.56], [5.95, 4.73, 29.07], [4.09, 4.09, 28.89], [0.18, 2.9, 28.57], [3.44, 5.99, 28.43], [5.68, 4.87, 26.99], [3.14, 4.57, 26.85], [0.04, 2.97, 26.58], [4.29, 5.56, 25.5], [1.18, 3.98, 25.25], [4.89, 3.69, 24.9], [0.7, 2.65, 23.72], [4.03, 5.7, 23.46], [0.23, 4.45, 22.95], [4.48, 3.91, 22.7], [1.1, 2.42, 21.57], [4.96, 5.23, 21.1], [0.49, 4.32, 20.92], [3.75, 4.28, 19.87], [5.7, 3.26, 19.6], [3.06, 6.07, 19.41], [0.92, 7.24, 29.07], [5.34, 6.6, 28.89], [1.43, 5.42, 28.57], [4.7, 8.5, 28.43], [0.65, 7.38, 26.99], [4.39, 7.08, 26.85], [1.3, 5.49, 26.58], [5.54, 8.08, 25.5], [2.44, 6.49, 25.25], [6.14, 6.21, 24.9], [1.96, 5.16, 23.72], [5.28, 8.18, 23.48], [1.49, 6.96, 22.95], [5.74, 6.4, 22.72], [2.36, 4.97, 21.54], [6.18, 7.72, 21.14], [1.72, 6.85, 20.89], [4.87, 6.85, 19.94], [0.59, 5.83, 19.58], [4.41, 8.83, 19.5]], "relaxed_positions_A": [[6.28, 0.0, 6.77], [1.57, 1.57, 8.23], [0.0, 0.0, 9.84], [1.57, 1.57, 11.4], [0.01, 12.49, 13.02], [1.57, 1.59, 14.47], [0.03, 0.08, 16.14], [1.69, 1.8, 17.55], [6.28, 3.14, 6.77], [1.57, 4.71, 8.23], [0.0, 3.14, 9.84], [1.57, 4.71, 11.4], [0.01, 3.13, 12.92], [1.59, 4.71, 14.44], [6.27, 3.15, 16.03], [1.51, 4.67, 17.46], [6.28, 6.29, 6.77], [1.57, 7.86, 8.23], [0.0, 6.29, 9.84], [1.57, 7.86, 11.4], [0.0, 6.35, 12.98], [1.56, 7.91, 14.68], [6.23, 6.14, 15.98], [1.52, 7.43, 17.61], [6.28, 9.43, 6.77], [1.57, 11.0, 8.23], [0.0, 9.43, 9.84], [1.57, 11.0, 11.4], [6.28, 9.43, 13.05], [1.56, 10.89, 14.76], [6.25, 9.42, 16.62], [1.54, 11.36, 17.89], [3.14, 0.0, 6.77], [4.71, 1.57, 8.23], [3.14, 0.0, 9.84], [4.71, 1.57, 11.4], [3.13, 12.49, 13.01], [4.73, 1.56, 14.46], [3.09, 0.11, 16.08], [4.81, 1.66, 17.56], [3.14, 3.14, 6.77], [4.71, 4.71, 8.23], [3.14, 3.14, 9.84], [4.71, 4.71, 11.4], [3.14, 3.12, 12.91], [4.7, 4.7, 14.41], [3.19, 3.17, 15.99], [4.57, 4.48, 17.76], [3.14, 6.29, 6.77], [4.71, 7.86, 8.23], [3.14, 6.29, 9.84], [4.71, 7.86, 11.4], [3.14, 6.37, 13.0], [4.72, 7.94, 14.7], [3.2, 6.21, 16.09], [4.9, 7.25, 17.84], [3.14, 9.43, 6.77], [4.71, 11.0, 8.23], [3.14, 9.43, 9.84], [4.71, 11.0, 11.4], [3.14, 9.43, 13.06], [4.7, 10.93, 14.69], [3.11, 9.32, 16.65], [4.54, 11.28, 17.6], [2.15, 9.83, 29.18], [0.29, 9.19, 29.0], [2.66, 8.01, 28.67], [5.92, 11.09, 28.54], [1.88, 9.97, 27.09], [5.62, 9.67, 26.96], [2.53, 8.07, 26.69], [0.49, 10.67, 25.6], [3.66, 9.08, 25.36], [1.09, 8.8, 25.01], [3.25, 7.7, 23.81], [0.23, 10.79, 23.59], [2.76, 9.5, 23.09], [0.72, 8.97, 22.88], [3.56, 7.55, 21.57], [1.21, 10.35, 21.35], [3.0, 9.42, 21.04], [6.21, 9.4, 20.17], [1.74, 8.52, 19.78], [5.7, 11.24, 19.73], [3.41, 12.35, 29.18], [1.54, 11.71, 29.0], [3.92, 10.52, 28.67], [0.89, 1.03, 28.54], [3.14, 12.48, 27.09], [0.59, 12.18, 26.96], [3.78, 10.59, 26.69], [1.74, 0.61, 25.6], [4.92, 11.59, 25.36], [2.34, 11.31, 25.01], [4.49, 10.22, 23.84], [1.5, 0.75, 23.59], [4.0, 12.06, 23.12], [1.98, 11.49, 22.87], [4.88, 10.04, 21.71], [2.45, 0.25, 21.31], [4.27, 11.91, 21.12], [1.22, 11.87, 20.07], [3.17, 10.94, 19.82], [0.59, 1.1, 19.63], [4.66, 2.29, 29.18], [2.8, 1.65, 29.0], [5.17, 0.46, 28.67], [2.15, 3.55, 28.54], [4.39, 2.43, 27.09], [1.85, 2.13, 26.96], [5.04, 0.53, 26.69], [3.0, 3.13, 25.6], [6.18, 1.54, 25.36], [3.6, 1.25, 25.01], [5.76, 0.18, 23.84], [2.75, 3.26, 23.57], [5.27, 2.0, 23.09], [3.24, 1.44, 22.86], [6.12, 12.57, 21.71], [3.72, 2.78, 21.29], [5.51, 1.87, 21.04], [2.39, 1.83, 20.16], [4.35, 0.82, 19.83], [1.94, 3.63, 19.65], [5.92, 4.8, 29.18], [4.06, 4.16, 29.0], [0.15, 2.98, 28.67], [3.41, 6.06, 28.54], [5.65, 4.94, 27.09], [3.11, 4.64, 26.96], [0.01, 3.05, 26.69], [4.26, 5.64, 25.6], [1.15, 4.05, 25.36], [4.86, 3.77, 25.01], [0.73, 2.7, 23.83], [4.01, 5.77, 23.57], [0.25, 4.51, 23.07], [4.5, 3.96, 22.83], [1.08, 2.5, 21.65], [4.97, 5.3, 21.26], [0.49, 4.38, 21.01], [3.72, 4.34, 20.05], [5.66, 3.37, 19.72], [3.11, 6.1, 19.51], [0.89, 7.32, 29.18], [5.31, 6.68, 29.0], [1.4, 5.49, 28.67], [4.66, 8.58, 28.54], [0.62, 7.46, 27.09], [4.36, 7.15, 26.96], [1.27, 5.56, 26.69], [5.51, 8.15, 25.6], [2.41, 6.56, 25.36], [6.11, 6.28, 25.01], [1.98, 5.21, 23.82], [5.26, 8.26, 23.58], [1.51, 7.01, 23.06], [5.76, 6.45, 22.83], [2.34, 5.04, 21.62], [6.19, 7.77, 21.29], [1.72, 6.91, 20.95], [4.88, 6.9, 20.06], [0.55, 5.89, 19.69], [4.44, 8.88, 19.6]], "largest_force_eV_per_A": 0.075}, "run_times": ["structure search with the learned potential PET-MAD and D3 (164 atoms): 348 s on 16 vCPUs (AMD EPYC).", "r²SCAN+rVV10 relaxation of a slab in our DFT code, 7 runs (64 to 164 atoms): 121 to 1,553 s each on 16 vCPUs (AMD EPYC).", "r²SCAN+rVV10 single point of a slab in our DFT code, 7 runs (64 to 164 atoms): 97 to 719 s each on 16 vCPUs (AMD EPYC, Intel Xeon)."]}